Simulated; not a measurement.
{"formula": "Li2Mn3RhO8", "space_group": "C2/m", "property": "refractive index and optical absorption", "method": {"name": "r²SCAN+U by independent particles, moved to HSE06's gap, without excitons, local fields, phonons or spin–orbit coupling", "program": "dft", "known_error": "We have no test on magnets, and in our tests on 54 other crystals with direct gaps over 1.2 eV, it missed the refractive index measured below the gap by 3% on average."}, "notes": ["HSE06 can hold up moments and open a false gap in a compound that is really a metal, as many with one d electron or a mixed valence are.", "The onsets share the error of HSE06's gap. In our tests on 44 magnetic insulators of 3d metals, HSE06 missed the measured gap, mostly an edge of absorption, by 0.7 eV on average, and was usually too wide.", "Coordinates of k are in the reciprocal axes of the conventional cell.", "The remaining notes are on the crystal's structure and ground state.", "In our tests on oxides, the gap in r²SCAN with a U missed measured ones by 0.5 eV on average, and was about as often too wide as too narrow.", "r²SCAN+U can choose the wrong magnetic order, or give one to a crystal that really has none."], "caution": "Some of these results are doubtful; see the notes after them.", "structure": {"cell": {"a": 10.27, "b": 5.727, "c": 5.854, "beta": 123.98}, "sites": [["Li", "4i", 0.3852, 0, 0.1383], ["Mn", "2a", 0, 0, 0], ["Mn", "4f", 0.25, 0.25, 0.5], ["Rh", "2c", 0, 0, 0.5], ["O", "4i", 0.2395, 0, 0.7094], ["O", "4i", 0.2584, 0, 0.2934], ["O", "8j", 0.026, 0.2312, 0.2624]], "relaxed_in": "r²SCAN+U (U = 1.7 eV on Mn)", "starting_structure": "a guess, made by putting other elements into another crystal's structure, and relaxing or resizing it with learned potentials"}, "values": {"refractive_index_at_long_wavelengths": 2.32, "electronic_permittivity": 5.37, "refractive_index_at_589_nm": 2.48, "refractive_index_at_589_nm_by_polarisation": {"nearly perpendicular to the ab plane": 2.4, "along b": 2.5, "at 3° from a": 2.52}, "birefringence_at_long_wavelengths": 0.098, "birefringence_at_589_nm": 0.126, "abbe_number": null, "onset_of_direct_absorption_at_1_per_μm_eV": 2.47, "onset_above_band_gap_eV": 0.76, "onset_of_direct_absorption_at_10_per_μm_eV": 3.21, "direct_absorption_at_589_nm_per_μm": 0, "efficiency_of_an_ideal_solar_cell_0.5_μm_thick_by_direct_absorption_percent": 8.7}, "ground_state": {"method": "r²SCAN+U", "program": "dft", "energy_above_hull_meV_per_atom": 1, "magnetic_order": "ferromagnetic"}, "notes_on_the_results": {"notes": ["Every transition is moved up by 1.36 eV, which makes the least direct gap 2.35 eV, as in HSE06. The band gap in HSE06 is 1.71 eV, and without phonons nothing is absorbed between the two.", "The transition across r²SCAN+U's least direct gap, at a point near k = (0.45, 0.43, −0.29), is forbidden or nearly so: its Kane energy 2|p|²/m is under 0.01 eV. The first transition at that point whose mean Kane energy is 1 eV or more lies 3.02 eV higher.", "The polarisations' onsets lie close together: their spread, from where one reaches 1 per μm to where all do, is 0.07 eV.", "Up to 9 eV, the mean ε₂, smoothed by 0.1 eV, has peaks of 2.4 at 3.4 eV and 7.1 at 6.3 eV.", "The mean index rises by 0.2027 from 656 to 486 nm, for an Abbe number of 7.3, which doesn't count, since the crystal absorbs at or near those wavelengths.", "Sunlight (AM1.5G) offers 22.1 mA/cm² above the band gap of 1.71 eV, of which a film 500 nm thick on a mirror, with no reflection at its front, absorbs 6.8 by direct transitions. With only the radiative loss of a perfect absorber with that gap, a film's efficiency would be 8.7%. With so indirect a gap a real film also absorbs with a phonon's help, as silicon does, and could be far more efficient. That is as uncertain as the absorption near the edge.", "The shift exceeds the gap that it corrects, so the strength of the absorption near the edge is uncertain. Where that absorption is strong, the index is uncertain too, even at long wavelengths. In a magnet one shift for all transitions is crude, and those within an ion's own shell, which colour many such crystals, are missing.", "The remaining notes are on the crystal's structure and ground state.", "The gap depends on the magnetic order: on the k-points of the final runs in r²SCAN+U, an order with opposed spins at +2.0 meV per Mn has a gap about 0.4 eV wider than the given order's."]}, "run_times": {"this_property": ["HSE06 single point with band energies (14 atoms, 48 k-points, bands at 3 k-points, spin-polarised): 40 s on 16 vCPUs (Intel Xeon).", "r²SCAN+U single point with independent-particle optics (14 atoms, 320 k-points, 160-point k-mesh for the optics, 118 bands, k·p interpolation between the k-points, spin-polarised): 56 s on 16 vCPUs (Intel Xeon).", "r²SCAN+U single point with independent-particle optics (14 atoms, 320 k-points, 1 k-point for the optics, 38 empty bands, spin-polarised): 70 s on 16 vCPUs (Intel Xeon).", "Together these used 44 vCPU-minutes."]}}